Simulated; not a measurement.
{"reaction": "Al(iPr)3 → Al(iPr)2 + iPr", "what": "Loss of iPr from triisopropylaluminium as a radical, in the gas", "ligands": {"iPr": "isopropyl"}, "about": "Each species is calculated as one uncharged molecule in vacuum, in its lowest form found, whatever its form in a real solid, liquid or vapour. Molecules are chosen to fill series, and some have never been made.", "series": ["Loss of iPr from M(iPr)3 as a radical, in the gas", "Loss of X from AlX3 as a radical, in the gas", "Loss of iPr from Al(iPr)Z2 as a radical, in the gas"], "method": {"program": "The DFT code, in Gaussian basis sets, with all electrons and scalar relativity (X2C).", "structures": "Shapes, conformers and spins were searched with the learned potential OrbMol-v2. The lowest few of each spin were then relaxed in PBE0-D3(BJ), which also gave the harmonic vibrations. That used x2c-TZVPPall on C and H, and the energies' basis on other atoms.", "energies": "Single points on those structures, each with a search for lower electronic states, in x2c-TZVPPall (quadruple zeta from K on) with added diffuse functions, and with no counterpoise correction. Open shells are unrestricted, and so is a singlet where that lowers it. Each species has the spin that is lowest in ωB97M-V, which is the main method. ωB97M(2) is a double hybrid.", "CCSD(T)": "On restricted Hartree–Fock orbitals, in x2c-TZVPPall, plus MP2's change on going to x2c-QZVPPall with added diffuse functions. Hf to Hg instead have cc-pwCVTZ-PP and cc-pwCVQZ-PP, with core potentials. The valence is correlated, with any shells just under it, and the rest is frozen. It isn't extrapolated to a complete basis.", "thermal_terms": "An ideal gas at 1 bar, of rigid rotors with PBE0-D3(BJ)'s unscaled harmonic vibrations. The entropy of modes under about 100 cm⁻¹ is damped by Grimme's formula. Only one conformer counts, so entropies and free energies of floppy molecules are rough. All the methods share these terms, and the spin–orbit shift.", "charges_and_bond_orders": "Intrinsic charges and spin populations come from the DFT code's own form of intrinsic atomic orbitals, and bond orders are Wiberg–Mayer indices in similar orbitals.", "spin_orbit_coupling": "Only degenerate radicals' first-order lowering is counted, from their PBE0 orbitals, or for a free atom from the DFT code's built-in PBE atom."}, "check_against_measurements": "This reaction counts as unchecked, as the check had too few cases like it. On 36 measured main-group bond enthalpies (nearly all to H, halogens or alkyls, and none of them to Ga or In), ωB97M-V is off by a mean of 10 kJ/mol (3.1%), and passes the marks that were set beforehand.", "check_of_the_search": "Of 139 random reactions that were searched again, with 2.5 times the effort and other random starts, 0 of 263 species and 2 of 32 saddles came out over 4 kJ/mol lower. The largest fall in a barrier was 41 kJ/mol (13%). The reaction enthalpies moved by a mean of 0.1 kJ/mol (0.04%). That leaves out 1 whose repeat hadn't ended.", "products_less_reactants": {"enthalpy_at_298_K_kJ_per_mol": {"ωB97M-V": 304.0, "PBE0-D3(BJ)": 276.4, "r²SCAN-D4": 262.0, "ωB97M(2)": 302.1, "CCSD(T)": 297.8}, "agreement": "The 5 values agree on its sign. They span 42 kJ/mol, or 14% of ωB97M-V's.", "its_parts_kJ_per_mol": {"ωB97M-V electronic energy": 316.0, "spin–orbit shift": 0.0, "PBE0-D3(BJ) zero-point energy": -14.5, "heating to 298 K": 2.5}, "PBE0-D3(BJ)_entropy_at_298_K_J_per_mol_K": 187, "ωB97M-V_Gibbs_energy_at_1_bar_kJ_per_mol": {"298 K": 248, "500 K": 208, "700 K": 169}, "D3(BJ)_dispersion's_part_of_PBE0's_value_kJ_per_mol": 15.4}, "the_broken_bond_in_PBE0-D3(BJ)": {"ligand": "iPr", "distances_Å": {"Al–C": 1.978}, "bond_order": 0.79, "relaxed_force_constant_N_per_m": 207, "ligand's_intrinsic_charge_e": -0.36, "ligand's_Bader_charge_e": -0.75, "electronic_energy_to_part_the_unrelaxed_fragments_kJ_per_mol": 332, "their_relaxation_afterwards_kJ_per_mol": {"the rest": -3, "the ligand": -41}}, "ceilings_on_the_rate": {"method": "A rough ceiling, as no path was searched: the equilibrium constant, times the rate at which the two products would rejoin if every collision of hard spheres 5 Å across did so, and at most kT/h. A barrier to rejoining, a change of spin or the need to line up makes the real rate lower, perhaps by powers of ten. It's the forward rate alone, in the high-pressure limit, so a small molecule at a reactor's pressure can be far slower, and a surface far faster. The rates aren't checked against measurements, and an error of 10 kJ/mol changes one 8-fold at 300 °C. The methods share their entropies, whose error can be tenfold too, and isn't in the spread.", "200 °C": {"log10_of_the_rate_per_s": {"ωB97M-V": -13.7, "PBE0-D3(BJ)": -10.7, "r²SCAN-D4": -9.1, "ωB97M(2)": -13.5, "CCSD(T)": -13.1}, "spread_across_methods_in_powers_of_ten": 4.6, "in_ωB97M-V": {"set_by": "the products' parting", "ΔH_kJ_per_mol": 303, "log10_of_the_prefactor_of_exp(−ΔH/RT)_per_s": 19.7}}, "300 °C": {"log10_of_the_rate_per_s": {"ωB97M-V": -7.9, "PBE0-D3(BJ)": -5.4, "r²SCAN-D4": -4.0, "ωB97M(2)": -7.7, "CCSD(T)": -7.3}, "spread_across_methods_in_powers_of_ten": 3.8, "in_ωB97M-V": {"set_by": "the products' parting", "ΔH_kJ_per_mol": 302, "log10_of_the_prefactor_of_exp(−ΔH/RT)_per_s": 19.7}}, "400 °C": {"log10_of_the_rate_per_s": {"ωB97M-V": -3.7, "PBE0-D3(BJ)": -1.6, "r²SCAN-D4": -0.5, "ωB97M(2)": -3.6, "CCSD(T)": -3.3}, "spread_across_methods_in_powers_of_ten": 3.3, "in_ωB97M-V": {"set_by": "the products' parting", "ΔH_kJ_per_mol": 301, "log10_of_the_prefactor_of_exp(−ΔH/RT)_per_s": 19.6}}}, "species": [{"species": "Al(iPr)3", "name": "triisopropylaluminium", "formula": "C9H21Al", "spin": "singlet", "starts_relaxed": {"by the learned potential": 32, "by DFT, until clearly higher": 2}, "in_PBE0-D3(BJ)": {"bonds_to_the_centre": [{"ligand": "iPr", "count": 3, "distances_Å": {"Al–C": 1.978}, "bond_order": 0.79, "relaxed_force_constant_N_per_m": 207, "ligand's_intrinsic_charge_e": -0.36}], "angles_degrees": {"C–Al–C": [119, 120]}, "centre's_charge_e": {"intrinsic": 1.09, "Bader": 2.26}, "dipole_moment_D": 0.14, "highest_filled_level_eV": -6.53, "orbital_gap_eV": 5.87, "zero_point_energy_kJ_per_mol": 730.2, "entropy_at_298_K_J_per_mol_K": 526, "strongest_harmonic_infrared_bands_[cm⁻¹,km/mol]": [[630, 157], [3006, 308], [3063, 106], [3071, 124], [3098, 123]], "atoms_Å": "Al 0.000 0.000 0.000; C -1.079 -0.621 2.599; C -1.261 -1.022 1.131; C -1.135 -2.534 0.968; H -1.787 -1.151 3.247; H -0.077 -0.868 2.965; H -1.232 0.449 2.762; H -2.278 -0.726 0.836; H -0.130 -2.882 1.227; H -1.835 -3.070 1.619; H -1.330 -2.859 -0.057; C 2.336 -0.175 -1.808; C 1.662 -0.866 -0.628; C 2.619 -0.947 0.567; H 1.714 -0.189 -2.707; H 3.289 -0.654 -2.066; H 2.558 0.873 -1.587; H 1.417 -1.895 -0.921; H 3.557 -1.447 0.297; H 2.191 -1.498 1.410; H 2.893 0.049 0.934; C -0.955 1.940 -1.857; C -0.362 1.893 -0.444; C -1.276 2.612 0.542; H -1.153 2.971 -2.174; H -1.912 1.410 -1.912; H -0.291 1.496 -2.605; H 0.599 2.422 -0.476; H -2.235 2.097 0.651; H -1.500 3.634 0.213; H -0.835 2.683 1.540"}}, {"species": "Al(iPr)2", "name": "diisopropylaluminium", "formula": "C6H14Al", "spin": "doublet", "⟨S²⟩_in_ωB97M-V": 0.752, "starts_relaxed": {"by the learned potential": 32, "by DFT, until clearly higher": 3}, "in_PBE0-D3(BJ)": {"bonds_to_the_centre": [{"ligand": "iPr", "count": 2, "distances_Å": {"Al–C": 2.001}, "bond_order": 0.82, "relaxed_force_constant_N_per_m": 180, "ligand's_intrinsic_charge_e": -0.34}], "angles_degrees": {"C–Al–C": [116]}, "centre's_charge_e": {"intrinsic": 0.68, "Bader": 1.45}, "centre's_intrinsic_spin_population": 0.79, "dipole_moment_D": 0.55, "highest_filled_level_eV": -4.89, "orbital_gap_eV": 3.04, "zero_point_energy_kJ_per_mol": 484.6, "entropy_at_298_K_J_per_mol_K": 426, "strongest_harmonic_infrared_bands_[cm⁻¹,km/mol]": [[565, 33], [2978, 42], [3011, 237], [3072, 109], [3101, 112]], "atoms_Å": "Al 0.000 0.000 0.000; C 1.145 2.166 1.553; C 0.044 1.110 1.664; C -1.282 1.736 2.078; H 0.921 2.901 0.774; H 1.252 2.726 2.490; H 2.121 1.732 1.322; H 0.344 0.391 2.441; H -1.188 2.285 3.022; H -2.068 0.988 2.207; H -1.637 2.448 1.327; C 1.720 -1.641 -1.822; C 1.760 -0.745 -0.591; C 2.449 -1.443 0.582; H 1.132 -2.545 -1.638; H 2.725 -1.966 -2.114; H 1.272 -1.139 -2.683; H 2.344 0.155 -0.837; H 1.901 -2.337 0.897; H 3.457 -1.776 0.308; H 2.548 -0.795 1.457"}}, {"species": "iPr", "name": "isopropyl radical", "formula": "C3H7", "smiles": "C[CH]C", "spin": "doublet", "⟨S²⟩_in_ωB97M-V": 0.754}], "run_times": ["search over shapes, conformers and spins, with the learned potential OrbMol-v2, 3 runs (10 to 31 atoms): 12 to 135 s each on 4 vCPUs (AMD EPYC, Intel Xeon).", "PBE0-D3(BJ) relaxations and vibrations, in the DFT code (31 atoms): 191 s on 16 vCPUs (Intel Xeon).", "single points in four functionals, with PBE0's charges and bond orders, in the DFT code (31 atoms): 99 s on 16 vCPUs (AMD EPYC).", "PBE0-D3(BJ) relaxations and vibrations, in the DFT code (21 atoms): 269 s on 8 vCPUs (AMD EPYC).", "single points in four functionals, with PBE0's charges and bond orders, in the DFT code (21 atoms): 101 s on 8 vCPUs (AMD EPYC).", "PBE0-D3(BJ) relaxations and vibrations, in the DFT code (10 atoms): 15 s on 4 vCPUs (AMD EPYC).", "single points in four functionals, with PBE0's charges and bond orders, in the DFT code (10 atoms): 28 s on 4 vCPUs (AMD EPYC).", "CCSD(T) in a triple-zeta basis, and MP2 in a quadruple-zeta one, in the DFT code (31 atoms): 32 s on one H200.", "CCSD(T) in a triple-zeta basis, and MP2 in a quadruple-zeta one, in the DFT code, in which at least one calculation stopped for want of memory (21 atoms): 183 s on 16 vCPUs (AMD EPYC).", "CCSD(T) in a triple-zeta basis, and MP2 in a quadruple-zeta one, in the DFT code (21 atoms): 810 s on 32 vCPUs (AMD EPYC).", "CCSD(T) in a triple-zeta basis, and MP2 in a quadruple-zeta one, in the DFT code (10 atoms): 24 s on 8 vCPUs (AMD EPYC).", "PBE0-D3(BJ) single points of the two unrelaxed fragments, in the DFT code (21 atoms): 8 s on 8 vCPUs (AMD EPYC)."]}